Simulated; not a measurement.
{"material": "amorphous Hf₀.₈Zr₀.₂O₂ on 4H-SiC", "family": "amorphous insulators on GaN and silicon carbide", "design": {"channel": "4H-SiC", "host": "Hf", "guest": "Zr", "share": 0.2, "nitrogen": 0}, "what": "one periodic stack of amorphous Hf₀.₈Zr₀.₂O₂ and 4H-SiC(0001), with two interfaces", "formula": "Hf24Zr6C120H24O72Si120", "method": "Quenched from the melt with the learned potential PET-MAD, and partly relaxed in r²SCAN with the channel's inner planes held. The barriers use this stack's line-up, HSE06 edges for the channel, and dielectric-dependent PBE0 edges for the vibrating glass. The channel is two mirrored halves, whose backs are capped with hydrogen and face each other across a gap.", "check_against_measurements": {"summary": "Barriers for holes were compared with 18 photoemission values from three groups, mostly of simple oxides on GaN. A change of insulator within one group's values was 0.63 eV off, against 1.03 eV for predicting no change, but among the metal oxides alone it was hardly better than predicting no change. Barriers for electrons failed the same check (1.6 eV off, no better than no change), and oxynitrides, the interface's own dipole and the other properties are unchecked.", "properties": {"barrier for holes": {"bar": "missed, with an error in a change of 0.63 eV, where 0.5 was allowed and predicting no change gives 1.03", "least_change_taken_as_resolved": "0.65 eV"}}, "failed": {"barrier for electrons": "an error in a change of 1.63 eV, against a bar of 0.50 and 1.60 for predicting no change"}}, "known_limit": "Against 12 measured cases on GaN and SiC, ten of this method's conduction edges were within about 0.8 eV, as often high as low. MgO's was about 3 eV too low, and that of an oxide of Al and Ti 1.5 eV too high. So a change in the barrier for electrons between insulators was no better than predicting none.", "caveats": ["By our own rule, a cell is partly crystallised if its cations' strongest Bragg peak is over half a perfect crystal's. Glassy ones have 0.15 to 0.4 of it, and some lie between.", "The hybrid's gaps of these glasses can miss those of real films by about 2 eV either way. Silica's is 9.9 eV against a measured 8.9 (Afanas'ev and Stesmans, 2000), and MgO's barriers on GaN are 2.3 eV for holes and 0.1 for electrons, against a measured 1.2 and 2.8 (Supardan and colleagues, 2019)."], "against_photoemission": "This very pair wasn't compared. In the check's HfO₂ on 4H-SiC, the insulator's conduction edge over the channel's valence edge is 0.23 eV above one group's measured value, and the barrier for holes is 0.57 eV above one group's measured value. This design may miss by another amount.", "quench_ps": 13.8, "partly_crystallised": false, "strongest_bragg_peak_of_the_cations": 0.323, "barriers_ev": {"electrons": 1.129, "holes": 1.799}, "r2scan_gap_at_one_k_point_ev": 2.848, "largest_force_left_ev_angstrom": 0.052, "structure_from_learned_potential": {"lattice_angstrom": [[9.228, 5.328, 0.0], [-9.228, 5.328, 0.0], [0.0, 0.0, 43.518]], "sites_fractional": [["Si", 0.0025, 0.5053, 0.6293], ["Si", 0.1674, 0.8353, 0.6296], ["Si", 0.9995, 0.9994, 0.6302], ["Si", 0.166, 0.3345, 0.6298], ["Si", 0.3342, 0.6698, 0.63], ["Si", 0.3302, 0.167, 0.6298], ["Si", 0.5005, 0.5039, 0.6301], ["Si", 0.6644, 0.8329, 0.6306], ["Si", 0.5004, 0.9998, 0.6295], ["Si", 0.6643, 0.329, 0.6297], ["Si", 0.8289, 0.6618, 0.6308], ["Si", 0.8338, 0.1691, 0.6295], ["C", 0.1685, 0.67, 0.6152], ["C", 0.3335, 0.002, 0.6155], ["C", 0.1651, 0.1679, 0.6152], ["C", 0.3328, 0.5015, 0.6158], ["C", 0.4994, 0.8335, 0.615], ["C", 0.4988, 0.3347, 0.6163], ["C", 0.6664, 0.6674, 0.6156], ["C", 0.8326, 0.0005, 0.6164], ["C", 0.6666, 0.1657, 0.6147], ["C", 0.832, 0.4977, 0.6155], ["C", 0.9976, 0.8307, 0.6161], ["C", 0.0009, 0.3361, 0.6155], ["Si", 0.1671, 0.6674, 0.5718], ["Si", 0.3333, 0.0003, 0.572], ["Si", 0.1663, 0.1669, 0.5719], ["Si", 0.3333, 0.5003, 0.5721], ["Si", 0.4998, 0.8332, 0.5719], ["Si", 0.4997, 0.3337, 0.5723], ["Si", 0.6666, 0.6668, 0.5721], ["Si", 0.833, 0.9999, 0.5724], ["Si", 0.6667, 0.1665, 0.5717], ["Si", 0.8331, 0.4996, 0.5721], ["Si", 0.9993, 0.8325, 0.5723], ["Si", 0.0001, 0.3337, 0.5719], ["C", 0.1667, 0.5, 0.5575], ["C", 0.3333, 0.8333, 0.5575], ["C", 0.1667, 1.0, 0.5575], ["C", 0.3333, 0.3333, 0.5575], ["C", 0.5, 0.6667, 0.5575], ["C", 0.5, 0.1667, 0.5575], ["C", 0.6667, 0.5, 0.5575], ["C", 0.8333, 0.8333, 0.5575], ["C", 0.6667, 1.0, 0.5575], ["C", 0.8333, 0.3333, 0.5575], ["C", 0.0, 0.6667, 0.5575], ["C", 0.0, 0.1667, 0.5575], ["Si", 0.1667, 0.5, 0.514], ["Si", 0.3333, 0.8333, 0.514], ["Si", 0.1667, 1.0, 0.514], ["Si", 0.3333, 0.3333, 0.514], ["Si", 0.5, 0.6667, 0.514], ["Si", 0.5, 0.1667, 0.514], ["Si", 0.6667, 0.5, 0.514], ["Si", 0.8333, 0.8333, 0.514], ["Si", 0.6667, 1.0, 0.514], ["Si", 0.8333, 0.3333, 0.514], ["Si", 0.0, 0.6667, 0.514], ["Si", 0.0, 0.1667, 0.514], ["C", 0.1667, 0.6667, 0.4995], ["C", 0.3333, 0.0, 0.4995], ["C", 0.1667, 0.1667, 0.4995], ["C", 0.3333, 0.5, 0.4995], ["C", 0.5, 0.8333, 0.4995], ["C", 0.5, 0.3333, 0.4995], ["C", 0.6667, 0.6667, 0.4995], ["C", 0.8333, 0.0, 0.4995], ["C", 0.6667, 0.1667, 0.4995], ["C", 0.8333, 0.5, 0.4995], ["C", 0.0, 0.8333, 0.4995], ["C", 0.0, 0.3333, 0.4995], ["Si", 0.1667, 0.6667, 0.4561], ["Si", 0.3333, 0.0, 0.4561], ["Si", 0.1667, 0.1667, 0.4561], ["Si", 0.3333, 0.5, 0.4561], ["Si", 0.5, 0.8333, 0.4561], ["Si", 0.5, 0.3333, 0.4561], ["Si", 0.6667, 0.6667, 0.4561], ["Si", 0.8333, 0.0, 0.4561], ["Si", 0.6667, 0.1667, 0.4561], ["Si", 0.8333, 0.5, 0.4561], ["Si", 0.0, 0.8333, 0.4561], ["Si", 0.0, 0.3333, 0.4561], ["C", 1.0, 0.5, 0.4418], ["C", 0.1667, 0.8333, 0.4418], ["C", 0.0, 0.0, 0.4418], ["C", 0.1667, 0.3333, 0.4418], ["C", 0.3333, 0.6667, 0.4418], ["C", 0.3333, 0.1667, 0.4418], ["C", 0.5, 0.5, 0.4418], ["C", 0.6667, 0.8333, 0.4418], ["C", 0.5, 1.0, 0.4418], ["C", 0.6667, 0.3333, 0.4418], ["C", 0.8333, 0.6667, 0.4418], ["C", 0.8333, 0.1667, 0.4418], ["Si", 1.0, 0.5, 0.3983], ["Si", 0.1667, 0.8333, 0.3983], ["Si", 0.0, 0.0, 0.3983], ["Si", 0.1667, 0.3333, 0.3983], ["Si", 0.3333, 0.6667, 0.3983], ["Si", 0.3333, 0.1667, 0.3983], ["Si", 0.5, 0.5, 0.3983], ["Si", 0.6667, 0.8333, 0.3983], ["Si", 0.5, 1.0, 0.3983], ["Si", 0.6667, 0.3333, 0.3983], ["Si", 0.8333, 0.6667, 0.3983], ["Si", 0.8333, 0.1667, 0.3983], ["C", 0.1667, 0.6667, 0.3838], ["C", 0.3333, 0.0, 0.3838], ["C", 0.1667, 0.1667, 0.3838], ["C", 0.3333, 0.5, 0.3838], ["C", 0.5, 0.8333, 0.3838], ["C", 0.5, 0.3333, 0.3838], ["C", 0.6667, 0.6667, 0.3838], ["C", 0.8333, 0.0, 0.3838], ["C", 0.6667, 0.1667, 0.3838], ["C", 0.8333, 0.5, 0.3838], ["C", 0.0, 0.8333, 0.3838], ["C", 0.0, 0.3333, 0.3838], ["H", 0.1667, 0.6667, 0.3592], ["H", 0.3333, 0.0, 0.3592], ["H", 0.1667, 0.1667, 0.3592], ["H", 0.3333, 0.5, 0.3592], ["H", 0.5, 0.8333, 0.3592], ["H", 0.5, 0.3333, 0.3592], ["H", 0.6667, 0.6667, 0.3592], ["H", 0.8333, 0.0, 0.3592], ["H", 0.6667, 0.1667, 0.3592], ["H", 0.8333, 0.5, 0.3592], ["H", 0.0, 0.8333, 0.3592], ["H", 0.0, 0.3333, 0.3592], ["Si", 0.9976, 0.4999, 0.0011], ["Si", 0.1698, 0.8331, 0.0017], ["Si", 0.0007, 0.0062, 0.001], ["Si", 0.1666, 0.335, 0.9997], ["Si", 0.3287, 0.6661, 0.9979], ["Si", 0.3329, 0.1711, 0.0001], ["Si", 0.5007, 0.5048, 0.9999], ["Si", 0.6688, 0.8361, 0.0001], ["Si", 0.5002, 0.0068, 0.9973], ["Si", 0.6654, 0.3368, 0.0005], ["Si", 0.8318, 0.6685, 0.0011], ["Si", 0.8322, 0.1674, 0.0002], ["C", 0.1658, 0.6657, 0.0152], ["C", 0.3344, 0.0035, 0.014], ["C", 0.167, 0.1696, 0.0147], ["C", 0.3336, 0.5031, 0.0137], ["C", 0.4985, 0.836, 0.0116], ["C", 0.4993, 0.3377, 0.0146], ["C", 0.6663, 0.6686, 0.0145], ["C", 0.833, 0.0015, 0.0151], ["C", 0.666, 0.1693, 0.0139], ["C", 0.832, 0.5024, 0.0144], ["C", 0.0008, 0.8361, 0.0139], ["C", 0.9996, 0.3339, 0.0142], ["Si", 0.167, 0.6663, 0.0582], ["Si", 0.3341, 0.0009, 0.0577], ["Si", 0.1668, 0.1673, 0.058], ["Si", 0.3334, 0.5007, 0.0575], ["Si", 0.4994, 0.8341, 0.0567], ["Si", 0.4997, 0.3341, 0.0579], ["Si", 0.6663, 0.6667, 0.0581], ["Si", 0.8332, 0.0003, 0.0582], ["Si", 0.6661, 0.1667, 0.0575], ["Si", 0.833, 0.5003, 0.0581], ["Si", 0.0001, 0.8338, 0.058], ["Si", 0.0, 0.3333, 0.0578], ["C", 0.1667, 0.5, 0.0722], ["C", 0.3333, 0.8333, 0.0722], ["C", 0.1667, 1.0, 0.0722], ["C", 0.3333, 0.3333, 0.0722], ["C", 0.5, 0.6667, 0.0722], ["C", 0.5, 0.1667, 0.0722], ["C", 0.6667, 0.5, 0.0722], ["C", 0.8333, 0.8333, 0.0722], ["C", 0.6667, 1.0, 0.0722], ["C", 0.8333, 0.3333, 0.0722], ["C", 0.0, 0.6667, 0.0722], ["C", 0.0, 0.1667, 0.0722], ["Si", 0.1667, 0.5, 0.1157], ["Si", 0.3333, 0.8333, 0.1157], ["Si", 0.1667, 1.0, 0.1157], ["Si", 0.3333, 0.3333, 0.1157], ["Si", 0.5, 0.6667, 0.1157], ["Si", 0.5, 0.1667, 0.1157], ["Si", 0.6667, 0.5, 0.1157], ["Si", 0.8333, 0.8333, 0.1157], ["Si", 0.6667, 1.0, 0.1157], ["Si", 0.8333, 0.3333, 0.1157], ["Si", 0.0, 0.6667, 0.1157], ["Si", 0.0, 0.1667, 0.1157], ["C", 0.1667, 0.6667, 0.1302], ["C", 0.3333, 0.0, 0.1302], ["C", 0.1667, 0.1667, 0.1302], ["C", 0.3333, 0.5, 0.1302], ["C", 0.5, 0.8333, 0.1302], ["C", 0.5, 0.3333, 0.1302], ["C", 0.6667, 0.6667, 0.1302], ["C", 0.8333, 0.0, 0.1302], ["C", 0.6667, 0.1667, 0.1302], ["C", 0.8333, 0.5, 0.1302], ["C", 0.0, 0.8333, 0.1302], ["C", 0.0, 0.3333, 0.1302], ["Si", 0.1667, 0.6667, 0.1736], ["Si", 0.3333, 0.0, 0.1736], ["Si", 0.1667, 0.1667, 0.1736], ["Si", 0.3333, 0.5, 0.1736], ["Si", 0.5, 0.8333, 0.1736], ["Si", 0.5, 0.3333, 0.1736], ["Si", 0.6667, 0.6667, 0.1736], ["Si", 0.8333, 0.0, 0.1736], ["Si", 0.6667, 0.1667, 0.1736], ["Si", 0.8333, 0.5, 0.1736], ["Si", 0.0, 0.8333, 0.1736], ["Si", 0.0, 0.3333, 0.1736], ["C", 1.0, 0.5, 0.1879], ["C", 0.1667, 0.8333, 0.1879], ["C", 0.0, 0.0, 0.1879], ["C", 0.1667, 0.3333, 0.1879], ["C", 0.3333, 0.6667, 0.1879], ["C", 0.3333, 0.1667, 0.1879], ["C", 0.5, 0.5, 0.1879], ["C", 0.6667, 0.8333, 0.1879], ["C", 0.5, 1.0, 0.1879], ["C", 0.6667, 0.3333, 0.1879], ["C", 0.8333, 0.6667, 0.1879], ["C", 0.8333, 0.1667, 0.1879], ["Si", 1.0, 0.5, 0.2314], ["Si", 0.1667, 0.8333, 0.2314], ["Si", 0.0, 0.0, 0.2314], ["Si", 0.1667, 0.3333, 0.2314], ["Si", 0.3333, 0.6667, 0.2314], ["Si", 0.3333, 0.1667, 0.2314], ["Si", 0.5, 0.5, 0.2314], ["Si", 0.6667, 0.8333, 0.2314], ["Si", 0.5, 1.0, 0.2314], ["Si", 0.6667, 0.3333, 0.2314], ["Si", 0.8333, 0.6667, 0.2314], ["Si", 0.8333, 0.1667, 0.2314], ["C", 0.1667, 0.6667, 0.2459], ["C", 0.3333, 0.0, 0.2459], ["C", 0.1667, 0.1667, 0.2459], ["C", 0.3333, 0.5, 0.2459], ["C", 0.5, 0.8333, 0.2459], ["C", 0.5, 0.3333, 0.2459], ["C", 0.6667, 0.6667, 0.2459], ["C", 0.8333, 0.0, 0.2459], ["C", 0.6667, 0.1667, 0.2459], ["C", 0.8333, 0.5, 0.2459], ["C", 0.0, 0.8333, 0.2459], ["C", 0.0, 0.3333, 0.2459], ["H", 0.1667, 0.6667, 0.2705], ["H", 0.3333, 0.0, 0.2705], ["H", 0.1667, 0.1667, 0.2705], ["H", 0.3333, 0.5, 0.2705], ["H", 0.5, 0.8333, 0.2705], ["H", 0.5, 0.3333, 0.2705], ["H", 0.6667, 0.6667, 0.2705], ["H", 0.8333, 0.0, 0.2705], ["H", 0.6667, 0.1667, 0.2705], ["H", 0.8333, 0.5, 0.2705], ["H", 0.0, 0.8333, 0.2705], ["H", 0.0, 0.3333, 0.2705], ["O", 0.9861, 0.9413, 0.7278], ["Hf", 0.781, 0.7566, 0.8172], ["Hf", 0.5779, 0.8729, 0.8656], ["O", 0.6553, 0.34, 0.9629], ["O", 0.059, 0.2098, 0.7851], ["O", 0.649, 0.8202, 0.6676], ["Hf", 0.5085, 0.1996, 0.936], ["O", 0.9781, 0.4685, 0.8943], ["O", 0.7526, 0.5846, 0.8998], ["Zr", 0.4915, 0.1094, 0.822], ["O", 0.8735, 0.8661, 0.9143], ["O", 0.0186, 0.5196, 0.6672], ["O", 0.3466, 0.5029, 0.7226], ["O", 0.8225, 0.6173, 0.7924], ["Hf", 0.7814, 0.2628, 0.8725], ["O", 0.1771, 0.335, 0.9622], ["O", 0.6336, 0.288, 0.8976], ["O", 0.4629, 0.932, 0.7936], ["Zr", 0.3396, 0.3482, 0.6978], ["O", 0.4197, 0.7997, 0.7237], ["Hf", 0.9952, 0.3553, 0.6956], ["O", 0.1004, 0.6286, 0.8449], ["Hf", 0.5663, 0.4254, 0.8745], ["O", 0.5912, 0.7483, 0.7944], ["O", 0.5086, 0.5213, 0.9607], ["O", 0.6263, 0.8423, 0.9079], ["O", 0.3902, 0.7051, 0.8477], ["O", 0.4441, 0.2671, 0.8422], ["Hf", 0.9781, 0.7782, 0.7583], ["Zr", 0.157, 0.426, 0.7639], ["O", 0.6164, 0.2942, 0.7838], ["O", 0.5969, 0.5823, 0.8397], ["O", 0.0118, 0.9979, 0.6671], ["O", 0.278, 0.6101, 0.7902], ["O", 0.5094, 0.0032, 0.6667], ["O", 0.1663, 0.821, 0.964], ["O", 0.5059, 0.1014, 0.7303], ["O", 0.0006, 0.0076, 0.9625], ["O", 0.315, 0.1654, 0.6676], ["O", 0.1609, 0.8444, 0.7257], ["Hf", 0.904, 0.1258, 0.8211], ["Hf", 0.4265, 0.5746, 0.8143], ["O", 0.3419, 0.1862, 0.9625], ["Hf", 0.9364, 0.6346, 0.8728], ["O", 0.0504, 0.2565, 0.728], ["Hf", 0.8143, 0.0126, 0.9314], ["Hf", 0.6508, 0.1285, 0.6987], ["O", 0.77, 0.0435, 0.7824], ["O", 0.3301, 0.1253, 0.7902], ["O", 0.065, 0.1025, 0.8374], ["Zr", 0.334, 0.4064, 0.9302], ["O", 0.735, 0.212, 0.8258], ["Hf", 0.1302, 0.599, 0.9319], ["Hf", 0.0073, 0.8366, 0.9416], ["O", 0.9784, 0.3074, 0.8483], ["Hf", 0.1493, 0.9914, 0.6972], ["O", 0.9914, 0.4987, 0.9635], ["Hf", 0.2513, 0.2255, 0.8181], ["Hf", 0.513, 0.6951, 0.7008], ["O", 0.64, 0.7623, 0.7355], ["Hf", 0.7425, 0.4835, 0.7008], ["O", 0.832, 0.6793, 0.9621], ["Hf", 0.5836, 0.887, 0.7618], ["O", 0.3351, 0.6757, 0.668], ["O", 0.499, 0.0314, 0.9596], ["O", 0.1761, 0.8423, 0.6678], ["O", 0.7773, 0.4513, 0.8495], ["O", 0.2743, 0.4097, 0.8436], ["O", 0.6574, 0.3134, 0.6672], ["O", 0.2255, 0.4994, 0.9071], ["Hf", 0.2578, 0.7785, 0.8138], ["O", 0.871, 0.6101, 0.7317], ["O", 0.5733, 0.0521, 0.8652], ["O", 0.9075, 0.8995, 0.7836], ["O", 0.4985, 0.5515, 0.9003], ["O", 0.8097, 0.3354, 0.7133], ["O", 0.0763, 0.742, 0.9098], ["O", 0.9209, 0.7768, 0.8487], ["O", 0.9761, 0.4135, 0.7825], ["Zr", 0.2227, 0.7215, 0.7031], ["O", 0.4928, 0.5097, 0.6685], ["O", 0.1155, 0.5306, 0.7248], ["O", 0.8287, 0.1521, 0.9632], ["O", 0.2685, 0.1707, 0.7255], ["O", 0.8252, 0.1324, 0.8972], ["O", 0.3039, 0.6516, 0.9604], ["O", 0.3988, 0.2848, 0.9077], ["O", 0.6851, 0.835, 0.9625], ["O", 0.1218, 0.7751, 0.7852], ["Hf", 0.4527, 0.2234, 0.7526], ["O", 0.8397, 0.1854, 0.6675], ["O", 0.5421, 0.3936, 0.7205], ["Zr", 0.8122, 0.4217, 0.8013], ["Hf", 0.9196, 0.0622, 0.7501], ["O", 0.3375, 0.3975, 0.7856], ["O", 0.1647, 0.3386, 0.6684], ["O", 0.8101, 0.6349, 0.6678], ["Hf", 0.6673, 0.6819, 0.9267], ["Hf", 0.1507, 0.4847, 0.8633], ["O", 0.7358, 0.0377, 0.7259], ["O", 0.7543, 0.927, 0.841], ["O", 0.312, 0.9503, 0.8392]]}, "structure_after_r2scan": {"lattice_angstrom": [[9.228, 5.328, 0.0], [-9.228, 5.328, 0.0], [0.0, 0.0, 43.518]], "sites_fractional": [["Si", 0.0025, 0.5031, 0.6294], ["Si", 0.1678, 0.8325, 0.6295], ["Si", 0.0006, 0.9971, 0.6305], ["Si", 0.1666, 0.3323, 0.6296], ["Si", 0.3346, 0.6674, 0.6297], ["Si", 0.3307, 0.1643, 0.6295], ["Si", 0.5006, 0.5015, 0.6295], ["Si", 0.6648, 0.8308, 0.6304], ["Si", 0.5011, 0.9981, 0.6296], ["Si", 0.6651, 0.3271, 0.6297], ["Si", 0.8288, 0.6595, 0.6309], ["Si", 0.8338, 0.1661, 0.6295], ["C", 0.1685, 0.6675, 0.6152], ["C", 0.3338, 0.9996, 0.6155], ["C", 0.1654, 0.1657, 0.6152], ["C", 0.3331, 0.4995, 0.6156], ["C", 0.4998, 0.832, 0.615], ["C", 0.4994, 0.3326, 0.6162], ["C", 0.6667, 0.6657, 0.6155], ["C", 0.8336, 0.9984, 0.6166], ["C", 0.667, 0.1639, 0.6147], ["C", 0.8326, 0.4962, 0.6156], ["C", 0.9979, 0.8286, 0.6163], ["C", 0.001, 0.334, 0.6157], ["Si", 0.1671, 0.667, 0.5718], ["Si", 0.3334, 0.9999, 0.572], ["Si", 0.1663, 0.1665, 0.572], ["Si", 0.3333, 0.5, 0.572], ["Si", 0.4999, 0.833, 0.5719], ["Si", 0.4998, 0.3333, 0.5722], ["Si", 0.6667, 0.6665, 0.5721], ["Si", 0.8332, 0.9995, 0.5725], ["Si", 0.6668, 0.1661, 0.5718], ["Si", 0.8332, 0.4992, 0.5721], ["Si", 0.9992, 0.8321, 0.5725], ["Si", 0.0001, 0.3334, 0.572], ["C", 0.1667, 0.5, 0.5575], ["C", 0.3333, 0.8333, 0.5575], ["C", 0.1667, 1.0, 0.5575], ["C", 0.3333, 0.3333, 0.5575], ["C", 0.5, 0.6667, 0.5575], ["C", 0.5, 0.1667, 0.5575], ["C", 0.6667, 0.5, 0.5575], ["C", 0.8333, 0.8333, 0.5575], ["C", 0.6667, 1.0, 0.5575], ["C", 0.8333, 0.3333, 0.5575], ["C", 0.0, 0.6667, 0.5575], ["C", 0.0, 0.1667, 0.5575], ["Si", 0.1667, 0.5, 0.514], ["Si", 0.3333, 0.8333, 0.514], ["Si", 0.1667, 1.0, 0.514], ["Si", 0.3333, 0.3333, 0.514], ["Si", 0.5, 0.6667, 0.514], ["Si", 0.5, 0.1667, 0.514], ["Si", 0.6667, 0.5, 0.514], ["Si", 0.8333, 0.8333, 0.514], ["Si", 0.6667, 1.0, 0.514], ["Si", 0.8333, 0.3333, 0.514], ["Si", 0.0, 0.6667, 0.514], ["Si", 0.0, 0.1667, 0.514], ["C", 0.1667, 0.6667, 0.4995], ["C", 0.3333, 0.0, 0.4995], ["C", 0.1667, 0.1667, 0.4995], ["C", 0.3333, 0.5, 0.4995], ["C", 0.5, 0.8333, 0.4995], ["C", 0.5, 0.3333, 0.4995], ["C", 0.6667, 0.6667, 0.4995], ["C", 0.8333, 0.0, 0.4995], ["C", 0.6667, 0.1667, 0.4995], ["C", 0.8333, 0.5, 0.4995], ["C", 0.0, 0.8333, 0.4995], ["C", 0.0, 0.3333, 0.4995], ["Si", 0.1667, 0.6667, 0.4561], ["Si", 0.3333, 0.0, 0.4561], ["Si", 0.1667, 0.1667, 0.4561], ["Si", 0.3333, 0.5, 0.4561], ["Si", 0.5, 0.8333, 0.4561], ["Si", 0.5, 0.3333, 0.4561], ["Si", 0.6667, 0.6667, 0.4561], ["Si", 0.8333, 0.0, 0.4561], ["Si", 0.6667, 0.1667, 0.4561], ["Si", 0.8333, 0.5, 0.4561], ["Si", 0.0, 0.8333, 0.4561], ["Si", 0.0, 0.3333, 0.4561], ["C", 1.0, 0.5, 0.4418], ["C", 0.1667, 0.8333, 0.4418], ["C", 0.0, 0.0, 0.4418], ["C", 0.1667, 0.3333, 0.4418], ["C", 0.3333, 0.6667, 0.4418], ["C", 0.3333, 0.1667, 0.4418], ["C", 0.5, 0.5, 0.4418], ["C", 0.6667, 0.8333, 0.4418], ["C", 0.5, 1.0, 0.4418], ["C", 0.6667, 0.3333, 0.4418], ["C", 0.8333, 0.6667, 0.4418], ["C", 0.8333, 0.1667, 0.4418], ["Si", 1.0, 0.5, 0.3983], ["Si", 0.1667, 0.8333, 0.3983], ["Si", 0.0, 0.0, 0.3983], ["Si", 0.1667, 0.3333, 0.3983], ["Si", 0.3333, 0.6667, 0.3983], ["Si", 0.3333, 0.1667, 0.3983], ["Si", 0.5, 0.5, 0.3983], ["Si", 0.6667, 0.8333, 0.3983], ["Si", 0.5, 1.0, 0.3983], ["Si", 0.6667, 0.3333, 0.3983], ["Si", 0.8333, 0.6667, 0.3983], ["Si", 0.8333, 0.1667, 0.3983], ["C", 0.1667, 0.6667, 0.3838], ["C", 0.3333, 0.0, 0.3838], ["C", 0.1667, 0.1667, 0.3838], ["C", 0.3333, 0.5, 0.3838], ["C", 0.5, 0.8333, 0.3838], ["C", 0.5, 0.3333, 0.3838], ["C", 0.6667, 0.6667, 0.3838], ["C", 0.8333, 0.0, 0.3838], ["C", 0.6667, 0.1667, 0.3838], ["C", 0.8333, 0.5, 0.3838], ["C", 0.0, 0.8333, 0.3838], ["C", 0.0, 0.3333, 0.3838], ["H", 0.1667, 0.6667, 0.3592], ["H", 0.3333, 0.0, 0.3592], ["H", 0.1667, 0.1667, 0.3592], ["H", 0.3333, 0.5, 0.3592], ["H", 0.5, 0.8333, 0.3592], ["H", 0.5, 0.3333, 0.3592], ["H", 0.6667, 0.6667, 0.3592], ["H", 0.8333, 0.0, 0.3592], ["H", 0.6667, 0.1667, 0.3592], ["H", 0.8333, 0.5, 0.3592], ["H", 0.0, 0.8333, 0.3592], ["H", 0.0, 0.3333, 0.3592], ["Si", 0.9969, 0.4986, 0.0011], ["Si", 0.1703, 0.8376, 0.0019], ["Si", 0.9999, 0.0014, 0.0], ["Si", 0.1664, 0.3341, 0.9992], ["Si", 0.327, 0.6651, 0.9975], ["Si", 0.3345, 0.1716, 0.9999], ["Si", 0.5007, 0.5029, 0.0001], ["Si", 0.6679, 0.8326, 0.9998], ["Si", 0.5002, 0.0039, 0.9981], ["Si", 0.6658, 0.3345, 0.0004], ["Si", 0.8323, 0.6662, 0.0013], ["Si", 0.8324, 0.1643, 0.9996], ["C", 0.1652, 0.6671, 0.0146], ["C", 0.3362, 0.0051, 0.0145], ["C", 0.1663, 0.1676, 0.0138], ["C", 0.3333, 0.502, 0.0134], ["C", 0.4982, 0.8335, 0.0116], ["C", 0.5003, 0.3368, 0.0146], ["C", 0.6663, 0.6667, 0.0146], ["C", 0.833, 0.999, 0.0147], ["C", 0.6671, 0.1676, 0.0139], ["C", 0.8317, 0.5003, 0.0147], ["C", 0.9995, 0.8341, 0.0146], ["C", 0.9995, 0.3324, 0.014], ["Si", 0.1667, 0.6665, 0.0578], ["Si", 0.3344, 0.0014, 0.0578], ["Si", 0.1665, 0.1667, 0.0576], ["Si", 0.3333, 0.5005, 0.0573], ["Si", 0.4993, 0.8333, 0.0567], ["Si", 0.4998, 0.3339, 0.0579], ["Si", 0.6664, 0.6664, 0.058], ["Si", 0.8333, 0.9997, 0.0578], ["Si", 0.6665, 0.1665, 0.0574], ["Si", 0.8328, 0.4998, 0.0581], ["Si", 0.9996, 0.8335, 0.058], ["Si", 1.0, 0.3328, 0.0576], ["C", 0.1667, 0.5, 0.0722], ["C", 0.3333, 0.8333, 0.0722], ["C", 0.1667, 1.0, 0.0722], ["C", 0.3333, 0.3333, 0.0722], ["C", 0.5, 0.6667, 0.0722], ["C", 0.5, 0.1667, 0.0722], ["C", 0.6667, 0.5, 0.0722], ["C", 0.8333, 0.8333, 0.0722], ["C", 0.6667, 1.0, 0.0722], ["C", 0.8333, 0.3333, 0.0722], ["C", 0.0, 0.6667, 0.0722], ["C", 0.0, 0.1667, 0.0722], ["Si", 0.1667, 0.5, 0.1157], ["Si", 0.3333, 0.8333, 0.1157], ["Si", 0.1667, 1.0, 0.1157], ["Si", 0.3333, 0.3333, 0.1157], ["Si", 0.5, 0.6667, 0.1157], ["Si", 0.5, 0.1667, 0.1157], ["Si", 0.6667, 0.5, 0.1157], ["Si", 0.8333, 0.8333, 0.1157], ["Si", 0.6667, 1.0, 0.1157], ["Si", 0.8333, 0.3333, 0.1157], ["Si", 0.0, 0.6667, 0.1157], ["Si", 0.0, 0.1667, 0.1157], ["C", 0.1667, 0.6667, 0.1302], ["C", 0.3333, 0.0, 0.1302], ["C", 0.1667, 0.1667, 0.1302], ["C", 0.3333, 0.5, 0.1302], ["C", 0.5, 0.8333, 0.1302], ["C", 0.5, 0.3333, 0.1302], ["C", 0.6667, 0.6667, 0.1302], ["C", 0.8333, 0.0, 0.1302], ["C", 0.6667, 0.1667, 0.1302], ["C", 0.8333, 0.5, 0.1302], ["C", 0.0, 0.8333, 0.1302], ["C", 0.0, 0.3333, 0.1302], ["Si", 0.1667, 0.6667, 0.1736], ["Si", 0.3333, 0.0, 0.1736], ["Si", 0.1667, 0.1667, 0.1736], ["Si", 0.3333, 0.5, 0.1736], ["Si", 0.5, 0.8333, 0.1736], ["Si", 0.5, 0.3333, 0.1736], ["Si", 0.6667, 0.6667, 0.1736], ["Si", 0.8333, 0.0, 0.1736], ["Si", 0.6667, 0.1667, 0.1736], ["Si", 0.8333, 0.5, 0.1736], ["Si", 0.0, 0.8333, 0.1736], ["Si", 0.0, 0.3333, 0.1736], ["C", 1.0, 0.5, 0.1879], ["C", 0.1667, 0.8333, 0.1879], ["C", 0.0, 0.0, 0.1879], ["C", 0.1667, 0.3333, 0.1879], ["C", 0.3333, 0.6667, 0.1879], ["C", 0.3333, 0.1667, 0.1879], ["C", 0.5, 0.5, 0.1879], ["C", 0.6667, 0.8333, 0.1879], ["C", 0.5, 1.0, 0.1879], ["C", 0.6667, 0.3333, 0.1879], ["C", 0.8333, 0.6667, 0.1879], ["C", 0.8333, 0.1667, 0.1879], ["Si", 1.0, 0.5, 0.2314], ["Si", 0.1667, 0.8333, 0.2314], ["Si", 0.0, 0.0, 0.2314], ["Si", 0.1667, 0.3333, 0.2314], ["Si", 0.3333, 0.6667, 0.2314], ["Si", 0.3333, 0.1667, 0.2314], ["Si", 0.5, 0.5, 0.2314], ["Si", 0.6667, 0.8333, 0.2314], ["Si", 0.5, 1.0, 0.2314], ["Si", 0.6667, 0.3333, 0.2314], ["Si", 0.8333, 0.6667, 0.2314], ["Si", 0.8333, 0.1667, 0.2314], ["C", 0.1667, 0.6667, 0.2459], ["C", 0.3333, 0.0, 0.2459], ["C", 0.1667, 0.1667, 0.2459], ["C", 0.3333, 0.5, 0.2459], ["C", 0.5, 0.8333, 0.2459], ["C", 0.5, 0.3333, 0.2459], ["C", 0.6667, 0.6667, 0.2459], ["C", 0.8333, 0.0, 0.2459], ["C", 0.6667, 0.1667, 0.2459], ["C", 0.8333, 0.5, 0.2459], ["C", 0.0, 0.8333, 0.2459], ["C", 0.0, 0.3333, 0.2459], ["H", 0.1667, 0.6667, 0.2705], ["H", 0.3333, 0.0, 0.2705], ["H", 0.1667, 0.1667, 0.2705], ["H", 0.3333, 0.5, 0.2705], ["H", 0.5, 0.8333, 0.2705], ["H", 0.5, 0.3333, 0.2705], ["H", 0.6667, 0.6667, 0.2705], ["H", 0.8333, 0.0, 0.2705], ["H", 0.6667, 0.1667, 0.2705], ["H", 0.8333, 0.5, 0.2705], ["H", 0.0, 0.8333, 0.2705], ["H", 0.0, 0.3333, 0.2705], ["O", 0.992, 0.9293, 0.7279], ["Hf", 0.7924, 0.7361, 0.8172], ["Hf", 0.5857, 0.8503, 0.8643], ["O", 0.6559, 0.3343, 0.9628], ["O", 0.0706, 0.1941, 0.7839], ["O", 0.65, 0.8182, 0.6675], ["Hf", 0.5151, 0.1878, 0.936], ["O", 0.9798, 0.4362, 0.8934], ["O", 0.7605, 0.5689, 0.8999], ["Zr", 0.4989, 0.086, 0.8205], ["O", 0.875, 0.8511, 0.9138], ["O", 0.0178, 0.5153, 0.6675], ["O", 0.3452, 0.4901, 0.7229], ["O", 0.8344, 0.6005, 0.792], ["Hf", 0.7862, 0.238, 0.8716], ["O", 0.1765, 0.3386, 0.9615], ["O", 0.6422, 0.2671, 0.8978], ["O", 0.4705, 0.908, 0.7935], ["Zr", 0.342, 0.34, 0.6971], ["O", 0.4241, 0.7889, 0.7237], ["Hf", 0.9966, 0.3494, 0.6949], ["O", 0.109, 0.6032, 0.8451], ["Hf", 0.5748, 0.404, 0.8742], ["O", 0.6025, 0.7265, 0.7936], ["O", 0.5079, 0.5131, 0.961], ["O", 0.6267, 0.8193, 0.9069], ["O", 0.4004, 0.6827, 0.8464], ["O", 0.4536, 0.2451, 0.8418], ["Hf", 0.9912, 0.7678, 0.7583], ["Zr", 0.1633, 0.4109, 0.7621], ["O", 0.6229, 0.2817, 0.7834], ["O", 0.6063, 0.5618, 0.8397], ["O", 0.0163, 0.9952, 0.6675], ["O", 0.2885, 0.5867, 0.7896], ["O", 0.51, 0.9999, 0.6669], ["O", 0.1739, 0.8487, 0.9647], ["O", 0.5084, 0.1045, 0.7298], ["O", 0.9957, 0.9925, 0.9616], ["O", 0.317, 0.1609, 0.6675], ["O", 0.1727, 0.8423, 0.726], ["Hf", 0.9162, 0.1003, 0.8201], ["Hf", 0.4389, 0.5515, 0.8128], ["O", 0.3489, 0.1944, 0.9619], ["Hf", 0.9425, 0.6085, 0.873], ["O", 0.0463, 0.2436, 0.727], ["Hf", 0.8184, 0.9965, 0.9326], ["Hf", 0.6516, 0.1203, 0.6992], ["O", 0.7772, 0.0219, 0.7821], ["O", 0.3386, 0.102, 0.7896], ["O", 0.0772, 0.079, 0.8364], ["Zr", 0.3392, 0.3764, 0.931], ["O", 0.7414, 0.1948, 0.8246], ["Hf", 0.1252, 0.5545, 0.9311], ["Hf", 0.0076, 0.8148, 0.9394], ["O", 0.9844, 0.2789, 0.8476], ["Hf", 0.1545, 0.9857, 0.6968], ["O", 0.9868, 0.4925, 0.9637], ["Hf", 0.2635, 0.2037, 0.8174], ["Hf", 0.5152, 0.6858, 0.6994], ["O", 0.644, 0.7455, 0.734], ["Hf", 0.7469, 0.4783, 0.7004], ["O", 0.8331, 0.6706, 0.9624], ["Hf", 0.5908, 0.8664, 0.7613], ["O", 0.3362, 0.6704, 0.6678], ["O", 0.4987, 0.0225, 0.9604], ["O", 0.1771, 0.8361, 0.6678], ["O", 0.7836, 0.4304, 0.8497], ["O", 0.2833, 0.3868, 0.8418], ["O", 0.6601, 0.311, 0.6672], ["O", 0.2286, 0.463, 0.906], ["Hf", 0.2652, 0.7545, 0.8138], ["O", 0.8837, 0.6053, 0.7306], ["O", 0.5822, 0.0292, 0.8636], ["O", 0.918, 0.8845, 0.7845], ["O", 0.5021, 0.5226, 0.901], ["O", 0.8113, 0.3272, 0.7133], ["O", 0.0778, 0.7058, 0.9117], ["O", 0.9317, 0.7528, 0.8489], ["O", 0.9846, 0.3976, 0.7815], ["Zr", 0.2254, 0.714, 0.7031], ["O", 0.4924, 0.5054, 0.6681], ["O", 0.1203, 0.5218, 0.7245], ["O", 0.8287, 0.1434, 0.9626], ["O", 0.2714, 0.1663, 0.7256], ["O", 0.8311, 0.1118, 0.8972], ["O", 0.2978, 0.6494, 0.9601], ["O", 0.4026, 0.2574, 0.9062], ["O", 0.6817, 0.8241, 0.9622], ["O", 0.1317, 0.7536, 0.7848], ["Hf", 0.4569, 0.2257, 0.7533], ["O", 0.8397, 0.1794, 0.6676], ["O", 0.5474, 0.3922, 0.7201], ["Zr", 0.819, 0.4023, 0.8006], ["Hf", 0.9244, 0.0501, 0.7488], ["O", 0.3604, 0.3738, 0.7841], ["O", 0.167, 0.3354, 0.6682], ["O", 0.8086, 0.631, 0.6679], ["Hf", 0.6683, 0.6648, 0.9265], ["Hf", 0.1575, 0.4557, 0.8622], ["O", 0.7349, 0.025, 0.7263], ["O", 0.765, 0.9052, 0.8409], ["O", 0.3211, 0.9272, 0.8388]]}, "definitions": "The barrier for holes is the channel's valence edge less the insulator's, and that for electrons is the insulator's conduction edge less the channel's. By our own rule, the glass's valence edge passes over one filled level for every 20 anions, which in oxides usually puts it 0.2 to 0.7 eV under the highest, and with nitrogen can put it further. Its conduction edge passes over up to as many empty levels that are spread over fewer than ten atoms.", "run_times": ["r²SCAN and HSE06 on the channel's crystal (8 atoms): 8 s on 16 vCPUs (Intel Xeon).", "melt, quench and vibrations of the glass with PET-MAD, 6 runs (105 atoms): 1,433 to 2,146 s each on 4 vCPUs (AMD EPYC).", "r²SCAN relaxation of the glass in the DFT code, 6 runs (105 atoms): 159 to 619 s each on 16 vCPUs (AMD EPYC, Intel Xeon).", "levels of the glass in the DFT code, once with HSE06 and twice with dielectric-dependent PBE0, 6 runs (105 atoms): 418 to 557 s each on 16 vCPUs (AMD EPYC).", "melt and quench of the insulator on the channel with PET-MAD, 10 runs (270 atoms): 1,040 to 2,399 s each on 16 vCPUs (AMD EPYC, Intel Xeon).", "r²SCAN relaxation of the stack in the DFT code, 10 runs (366 atoms): 287 to 881 s each on 16 vCPUs (AMD EPYC, Intel Xeon)."]}